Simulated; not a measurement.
{"formula": "BaSnS3", "space_group": "Pnma", "property": "point defect", "of": {"defect": "Sn vacancy"}, "method": {"name": "HSE06 supercell at one k-point, with the atoms held where r²SCAN+rVV10 left them after a search in PBEsol, and corrected for its size", "program": "VASP 6.6.1, with our DFT code for the band gap and the permittivities, and pydefect 0.10.1 for the correction"}, "notes": ["Charges from +2 to −4 were calculated, in a supercell of 80 atoms whose images lie 11.6 Å apart. There, at one mean-value k-point, away from Γ, VASP relaxed 57 defect structures with PBEsol, and then, with r²SCAN+rVV10, the best at each charge that the defect held. A relaxation stops, often at its first step in the second functional, once it is predicted to gain under 4 meV more in the first or 8 meV in the second, and that gain is counted. One that runs out of steps may have up to 50 meV left. The size correction (after Kumagai and Oba) uses a static permittivity of 12 to 20 by axis.", "VASP then ran HSE06 on six of the defect's structures and on the perfect cell, with the atoms held. Those are the states that were stable in r²SCAN or might become so, and the hybrid hasn't tested any other charge. The valence-band top is the perfect cell's highest level, moved by r²SCAN's step from its k-point to the true top, and the gap of 1.7 eV is HSE06's by our DFT code. These values leave out spin–orbit coupling, which hardly changes the ground state's gap.", "Only the nearest neighbours are listed, so longer bonds may be left out.", "The remaining notes are on the crystal's structure and ground state.", "The gap in r²SCAN+rVV10 is typically 20 to 30% too narrow, by our tests."], "caution": "Some of these results are doubtful; see the notes after them.", "structure": {"cell": {"a": 8.533, "b": 3.933, "c": 14.56}, "sites": [["Ba", "4c", 0.0775, 0.25, 0.174], ["Sn", "4c", 0.3322, 0.25, 0.9427], ["S", "4c", 0.21, 0.25, 0.7903], ["S", "4c", 0.3387, 0.25, 0.5025], ["S", "4c", 0.4719, 0.25, 0.1011]], "relaxed_in": "r²SCAN+rVV10", "starting_structure": "a calculated one from the Materials Project"}, "values": {"host_band_gap_eV": 1.69, "stable_charges": [2, 0, -2], "transition_levels": [{"charges": "+2/0", "above_valence_band_eV": 1.07, "below_conduction_band_eV": 0.61}, {"charges": "0/-2", "above_valence_band_eV": 1.54, "below_conduction_band_eV": 0.15}]}, "ground_state": {"method": "r²SCAN+rVV10", "program": "our DFT code", "energy_above_hull_meV_per_atom": 0, "magnetic_order": "none"}, "notes_on_the_results": {"notes": ["As the Fermi level rises through the gap, the defect's charge goes from +2 to 0, then −2. (+2/0) lies 1.07 eV above the valence-band top and 0.61 eV below the conduction-band bottom. It takes more than one electron at once (negative U), and there the charge +1 lies 0.29 eV higher. (0/−2) lies 1.54 eV above the valence-band top and 0.15 eV below the conduction-band bottom. It takes more than one electron at once (negative U), and there the charge −1 lies 0.34 eV higher.", "Counting from the valence-band top, the study from r²SCAN+rVV10's energies, in the same gap, has (+2/0) at 0.86 eV; (0/−2) at 1.49 eV.", "At a charge of −2, its 6 nearest S (at first 2.45 to 2.66 Å away) move by up to 0.6 Å outwards and 0.1 Å inwards, and two S have formed a bond of 2.12 Å. At a charge of 0, one S atom nearby moves 2.5 Å, into the empty site, and then has 2 S at 2.10 Å. At a charge of +2, one S atom nearby moves 3.1 Å, into the empty site, and then has 2 S at 2.07 Å, and 5 atoms have between them formed 3 S–S bonds of 2.07 to 2.09 Å.", "At a charge of −2 or above, the vacancy's holes can bond the anions around it in many ways. So further starting structures brought those anions together, or moved one towards the empty site. The most promising new structures, if any, were also relaxed in r²SCAN+rVV10, and count where it finds them clearly lower. A still lower one isn't ruled out. That near the conduction-band bottom, and at so high a charge, (0/−2) may not lie in the gap at all, given the error of the correction for the cell's size."], "on_the_method": {"known_error": "This sort of defect wasn't checked systematically, but donors' levels deeper than 0.1 eV were 0.3 eV from measured ones on average, and anion vacancies' 0.5 eV."}}, "run_times": {"this_property": ["Our DFT code, r²SCAN single point, 2 runs (20 atoms): 16 s (20 k-points) and 21 s (84 k-points) on 4 vCPUs (AMD EPYC).", "Our DFT code, r²SCAN single point with band energies, 2 runs (20 atoms, 20 k-points): 7 s (bands at 25 k-points) and 12 s (bands at 46 k-points) on 16 vCPUs (AMD EPYC).", "Our DFT code, r²SCAN single point with band energies (20 atoms, 20 k-points, bands at 7 k-points): 9 s on 4 vCPUs (AMD EPYC).", "Our DFT code, HSE06 single point with band energies (20 atoms, 32 k-points, bands at 4 k-points): 2.7 min on 32 vCPUs (AMD EPYC).", "Our DFT code, r²SCAN single point with band energies (20 atoms, 42 k-points, bands at 4 k-points): 19 s on 4 vCPUs (AMD EPYC).", "Our DFT code, r²SCAN DFPT Γ-point phonons, permittivity and Born charges with their ground state (20 atoms, 48 k-points, further k-points of its own for the field's response): 87 s on 16 vCPUs (AMD EPYC).", "pydefect, finite-size charge corrections, 63 runs: 2 to 7 s each on 4 vCPUs, summing to 2.9 min.", "Its runs, timed or not, include those on the perfect crystal, and the semilocal search for the defect's structures."]}}